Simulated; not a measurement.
{"formula": "Ba6AuAs2", "space_group": "C2/m", "property": "magnetic ground state among collinear orders", "method": {"name": "r²SCAN+rVV10", "program": "dft", "known_error": "On metals with no moment on V to Ni or in an f shell in our tests, it told rightly whether a magnet has a net moment or is an antiferromagnet in 4 of 7, gave moments to 7 of 18 that have no magnetic order, and made weak magnets' moments several times too large. Its competing phases and elements may have used any of our builds. Put on one zero, their energies agreed within 0.13 meV per atom in nine of ten, but about one magnetic run in fifty ended in another state."}, "notes": ["The moments are spins alone, and a site's is that within a sphere whose radius is about 0.4 of its atom's shortest bond.", "The values leave out spin–orbit coupling.", "r²SCAN+rVV10 can give a metal moments that are too large, or that the real one lacks, and can choose the wrong order."], "caution": "Some of these results are doubtful; see the notes after them.", "values": {"magnetic_order": "antiferromagnetic", "kind_of_order_is_decided_in_this_method": true, "net_moment_μB_per_formula_unit": 0.0, "site_moments_μB": {"Au": [0.06, -0.06]}, "list_of_orders": [{"order": "the ground state's order", "energy_meV_per_magnetic_atom": -18.5}, {"order": "parallel spins", "energy_meV_per_magnetic_atom": 0}, {"order": "no moments", "energy_meV_per_magnetic_atom": 145}]}, "structure": {"cell": {"a": 20.62, "b": 4.743, "c": 9.327, "beta": 102.48}, "sites": [["Ba", "4i", 0.1618, 0, 0.0987], ["Ba", "4i", 0.1733, 0, 0.5785], ["Ba", "4i", 0.4946, 0, 0.7502], ["Au", "2a", 0, 0, 0], ["As", "4i", 0.3357, 0, 0.662]], "relaxed_in": "r²SCAN+rVV10", "starting_structure": "a calculated one from the Alexandria database"}, "ground_state": {"method": "r²SCAN+rVV10", "program": "dft", "energy_above_hull_meV_per_atom": 69}, "notes_on_the_results": {"notes": ["By their coarse meshes of k-points, the list's energies can be several meV off.", "Spins are parallel out to 10.46 Å, and opposed in all of the Au–Au pairs at 10.58 Å and in all at 12.53 Å. The spins form alternating (100) layers, 10.1 Å apart.", "This is the lowest state found from six collinear starts. The list's distances and energies, per Au, are from rougher runs with fewer k-points, on the structure relaxed from parallel spins. With the two compared states relaxed and with the full k-points, this state lies 26 meV per Au below parallel spins. Most of the moment lies outside the spheres of the atoms that count as magnetic, so these energies aren't couplings between those atoms' spins."]}}